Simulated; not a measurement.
{"formula": "Li3AlGeO5", "space_group": "Pna2_1", "property": "effective masses", "method": {"name": "r²SCAN without spin–orbit coupling or phonons, as the bare bands' conductivity masses, averaged over each edge's carriers at 300 K", "program": "The DFT code and BoltzTraP2 26.3.1", "known_error": "We have no test on bands as narrow as its holes', whose masses depend strongly on the functional, and whose real carriers often hop as small polarons, while in our tests the electrons' masses of 12 semiconductors were 8% off HSE06's."}, "notes": ["A carrier's mass is the harmonic mean over directions.", "The distance to the next band is the least at one k-point, among the states within 0.1 eV of the edge.", "Coordinates of k are in the reciprocal axes of the conventional cell.", "The remaining notes are on the crystal's structure and ground state.", "The gap in r²SCAN is typically 20 to 30% too narrow, by our tests."], "structure": {"cell": {"a": 5.381, "b": 15.744, "c": 4.874}, "sites": [["Li", "4a", 0.1607, 0.0036, 0], ["Li", "4a", 0.1652, 0.1987, 0.0027], ["Li", "4a", 0.1798, 0.5991, 0.0026], ["Al", "4a", 0.1738, 0.7983, 0.0033], ["Ge", "4a", 0.1604, 0.4029, 0.9987], ["O", "4a", 0.1396, 0.2113, 0.4079], ["O", "4a", 0.1471, 0.6032, 0.4003], ["O", "4a", 0.1831, 0.9928, 0.3965], ["O", "4a", 0.1851, 0.8094, 0.3674], ["O", "4a", 0.1877, 0.3909, 0.3634]], "relaxed_in": "r²SCAN", "starting_structure": "a calculated one from the Materials Project"}, "values": {"electron_mass_mₑ": 0.51, "electron_masses_by_direction_mₑ": {"along c": 0.49, "along a": 0.52, "along b": 0.54}, "electron_density_of_states_mass_mₑ": 0.51, "effective_density_of_conduction_states_at_300_K_per_cm3": 9.2e+18, "conduction_bottom_at": "Γ", "distance_to_the_next_conduction_band_eV": 0.47, "hole_mass_mₑ": 13, "hole_masses_by_direction_mₑ": {"along c": 8.8, "along a": 11, "along b": 46}, "hole_density_of_states_mass_mₑ": 17, "effective_density_of_valence_states_at_300_K_per_cm3": 1.7e+21, "valence_top_at": "near k = (0, 0, 0.43)", "distance_to_the_next_valence_band_eV": 0.0}, "ground_state": {"method": "r²SCAN", "program": "dft", "energy_above_hull_meV_per_atom": 0, "magnetic_order": "none"}, "run_times": {"this_property": ["r²SCAN single point with band energies, 6 runs (40 atoms, 24 k-points): from 20 s (bands at 36 k-points) to 1.9 min (bands at 320 k-points) on 16 vCPUs (AMD EPYC), summing to 6.1 min.", "r²SCAN single point with band energies (40 atoms, 24 k-points, bands at 1 k-point): 20 s on 4 vCPUs (AMD EPYC).", "BoltzTraP2, band interpolation and Boltzmann transport (40 atoms, 11 bands, 431 irreducible k-points): 13 s on 4 vCPUs (Intel Xeon).", "Together these used 1.7 vCPU-hours."]}}